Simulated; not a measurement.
{"series": "Hf adatoms at steps of Co", "what_changes": "the step", "about": "These values are gathered from the members' own records, and the series may have further members that aren't given here. A pair of members is compared in the methods that have both. The methods disagree on it if two put it in opposite orders, each by more than any stated margin, and it's otherwise too close to tell if one is within that margin. Signs are counted likewise. A percentage is null where the mean size is within the margin. Agreement between methods doesn't show that they're right.", "quantities": [{"quantity": "barrier for hopping along the step's foot, in eV", "methods_and_checks": ["Plane-wave PAW in the DFT code. Sites and paths were searched on a learned potential that was corrected to each member's first method, and were converged in every semilocal one, while any hybrid's values are single points. The steps lie only four to six rows apart, and wider terraces weren't tried. That, the slab's thinness and its k-mesh can each move a small value by a large part of itself. A barrier for hopping is the highest saddle on the lowest route that was found from the adatom's lowest site to a copy of it, less that site's energy. Against 5 measured barriers along steps, r²SCAN+rVV10's median error is 35% (0.27 eV), and against 10 measured Ehrlich–Schwoebel barriers it is 0.15 eV (120% of their mean size), with 0.68 eV the worst. PBEsol's are 39% and 136%, and RPBE's 30% and 98%. Always guessing the median measured value would err by 18% and 0.05 eV (44%), so both miss our marks. It was noticed afterwards that one measured descent probably counts from a trap at the step's brink. Counted so, r²SCAN+rVV10's median error falls to 0.10 eV (85%), which still misses. Real steps have kinks, at which descent can be easier."], "members": [{"member": "a B step (with a triangular microfacet) of Co(0001)", "RPBE": 0.156, "r²SCAN+rVV10": 0.124}, {"member": "a B step (with a triangular microfacet) of fcc Co(111)", "RPBE": 0.06, "r²SCAN+rVV10": 0.115}, {"member": "a close-packed step of fcc Co(100)", "note": "Its own record lists a doubt, and the adatom is only metastable on the surface.", "RPBE": 0.202, "r²SCAN+rVV10": 0.171}, {"member": "an A step (with a square microfacet) of Co(0001)", "RPBE": 0.217, "r²SCAN+rVV10": 0.107}, {"member": "an A step (with a square microfacet) of fcc Co(111)", "note": "Its own record lists a doubt.", "RPBE": 0.074, "r²SCAN+rVV10": 0.066}], "agreement": {"margin": 0.02, "r²SCAN+rVV10 against RPBE": {"on_each_member's_sign": {"agree": 5, "disagree": 0}, "on_each_pair's_order": {"agree": 5, "disagree": 0, "too_close_to_tell": 5}, "mean_difference": -0.0252, "mean_absolute_difference_as_percent_of_the_mean_size": 33.3, "mean_absolute_difference_in_changes_between_members_as_percent_of_their_mean_size": 80.1}}}, {"quantity": "Ehrlich–Schwoebel barrier, by a hop, in eV", "methods_and_checks": ["Plane-wave PAW in the DFT code. Sites and paths were searched on a learned potential that was corrected to each member's first method, and were converged in every semilocal one, while any hybrid's values are single points. The steps lie only four to six rows apart, and wider terraces weren't tried. That, the slab's thinness and its k-mesh can each move a small value by a large part of itself. An Ehrlich–Schwoebel barrier is the descent's saddle less that of the terrace's hop. Against 5 measured barriers along steps, r²SCAN+rVV10's median error is 35% (0.27 eV), and against 10 measured Ehrlich–Schwoebel barriers it is 0.15 eV (120% of their mean size), with 0.68 eV the worst. PBEsol's are 39% and 136%, and RPBE's 30% and 98%. Always guessing the median measured value would err by 18% and 0.05 eV (44%), so both miss our marks. It was noticed afterwards that one measured descent probably counts from a trap at the step's brink. Counted so, r²SCAN+rVV10's median error falls to 0.10 eV (85%), which still misses. Real steps have kinks, at which descent can be easier."], "members": [{"member": "a B step (with a triangular microfacet) of Co(0001)", "RPBE": 1.029, "r²SCAN+rVV10": 1.217}, {"member": "a B step (with a triangular microfacet) of fcc Co(111)", "RPBE": 1.047, "r²SCAN+rVV10": 1.361}, {"member": "a close-packed step of fcc Co(100)", "note": "Its own record lists a doubt, and the adatom is only metastable on the surface.", "RPBE": 0.808, "r²SCAN+rVV10": 0.67}, {"member": "an A step (with a square microfacet) of Co(0001)", "RPBE": 0.999, "r²SCAN+rVV10": 1.333}, {"member": "an A step (with a square microfacet) of fcc Co(111)", "note": "Its own record lists a doubt.", "RPBE": 1.046, "r²SCAN+rVV10": 1.477}], "agreement": {"margin": 0.02, "r²SCAN+rVV10 against RPBE": {"on_each_member's_sign": {"agree": 5, "disagree": 0}, "on_each_pair's_order": {"agree": 6, "disagree": 1, "too_close_to_tell": 3}, "mean_difference": 0.226, "mean_absolute_difference_as_percent_of_the_mean_size": 28.5, "mean_absolute_difference_in_changes_between_members_as_percent_of_their_mean_size": 244.6}}}, {"quantity": "Ehrlich–Schwoebel barrier, by exchange, in eV", "methods_and_checks": ["Plane-wave PAW in the DFT code. Sites and paths were searched on a learned potential that was corrected to each member's first method, and were converged in every semilocal one, while any hybrid's values are single points. The steps lie only four to six rows apart, and wider terraces weren't tried. That, the slab's thinness and its k-mesh can each move a small value by a large part of itself. An Ehrlich–Schwoebel barrier is the descent's saddle less that of the terrace's hop. Against 5 measured barriers along steps, r²SCAN+rVV10's median error is 35% (0.27 eV), and against 10 measured Ehrlich–Schwoebel barriers it is 0.15 eV (120% of their mean size), with 0.68 eV the worst. PBEsol's are 39% and 136%, and RPBE's 30% and 98%. Always guessing the median measured value would err by 18% and 0.05 eV (44%), so both miss our marks. It was noticed afterwards that one measured descent probably counts from a trap at the step's brink. Counted so, r²SCAN+rVV10's median error falls to 0.10 eV (85%), which still misses. Real steps have kinks, at which descent can be easier."], "members": [{"member": "a B step (with a triangular microfacet) of Co(0001)", "RPBE": 0.37, "r²SCAN+rVV10": 0.344}, {"member": "a B step (with a triangular microfacet) of fcc Co(111)", "RPBE": 0.356, "r²SCAN+rVV10": 0.574}, {"member": "a close-packed step of fcc Co(100)", "note": "Its own record lists a doubt, and the adatom is only metastable on the surface.", "RPBE": 0.173, "r²SCAN+rVV10": 0.251}, {"member": "an A step (with a square microfacet) of Co(0001)", "RPBE": 0.497, "r²SCAN+rVV10": 0.587}, {"member": "an A step (with a square microfacet) of fcc Co(111)", "note": "Its own record lists a doubt.", "RPBE": 0.529, "r²SCAN+rVV10": 0.791}], "agreement": {"margin": 0.02, "r²SCAN+rVV10 against RPBE": {"on_each_member's_sign": {"agree": 5, "disagree": 0}, "on_each_pair's_order": {"agree": 8, "disagree": 0, "too_close_to_tell": 2}, "mean_difference": 0.124, "mean_absolute_difference_as_percent_of_the_mean_size": 35.0, "mean_absolute_difference_in_changes_between_members_as_percent_of_their_mean_size": 83.9}}}, {"quantity": "energy at the step's foot, from the terrace, in eV", "methods_and_checks": ["Plane-wave PAW in the DFT code. Sites and paths were searched on a learned potential that was corrected to each member's first method, and were converged in every semilocal one, while any hybrid's values are single points. The steps lie only four to six rows apart, and wider terraces weren't tried. That, the slab's thinness and its k-mesh can each move a small value by a large part of itself. It is negative where the step's foot binds the adatom more strongly than the terrace does. It wasn't checked against measurements."], "members": [{"member": "a B step (with a triangular microfacet) of Co(0001)", "RPBE": -0.558, "r²SCAN+rVV10": -0.681}, {"member": "a B step (with a triangular microfacet) of fcc Co(111)", "RPBE": -0.432, "r²SCAN+rVV10": -0.605}, {"member": "a close-packed step of fcc Co(100)", "note": "Its own record lists a doubt, and the adatom is only metastable on the surface.", "RPBE": -0.552, "r²SCAN+rVV10": -0.97}, {"member": "an A step (with a square microfacet) of Co(0001)", "RPBE": -0.696, "r²SCAN+rVV10": -0.676}, {"member": "an A step (with a square microfacet) of fcc Co(111)", "note": "Its own record lists a doubt.", "RPBE": -0.636, "r²SCAN+rVV10": -0.537}], "agreement": {"margin": 0.02, "r²SCAN+rVV10 against RPBE": {"on_each_member's_sign": {"agree": 5, "disagree": 0}, "on_each_pair's_order": {"agree": 4, "disagree": 4, "too_close_to_tell": 2}, "mean_difference": -0.119, "mean_absolute_difference_as_percent_of_the_mean_size": 29.0, "mean_absolute_difference_in_changes_between_members_as_percent_of_their_mean_size": 200.5}}}, {"quantity": "adsorption energy at the step's foot, in eV", "methods_and_checks": ["Plane-wave PAW in the DFT code. Sites and paths were searched on a learned potential that was corrected to each member's first method, and were converged in every semilocal one, while any hybrid's values are single points. The steps lie only four to six rows apart, and wider terraces weren't tried. That, the slab's thinness and its k-mesh can each move a small value by a large part of itself. An adsorption energy is from the clean slab and the free atom, and is negative where the atom binds. Against 26 measured adsorption energies of metal atoms, nearly all on metals, r²SCAN+rVV10's median error is 26% (0.53 eV; always guessing the measured median gives 15%), and it binds too strongly in 21. That misses our mark of 10%."], "members": [{"member": "a B step (with a triangular microfacet) of Co(0001)", "RPBE": -6.23, "r²SCAN+rVV10": -7.002}, {"member": "a B step (with a triangular microfacet) of fcc Co(111)", "RPBE": -6.196, "r²SCAN+rVV10": -7.158}, {"member": "a close-packed step of fcc Co(100)", "note": "Its own record lists a doubt, and the adatom is only metastable on the surface.", "RPBE": -6.308, "r²SCAN+rVV10": -6.891}, {"member": "an A step (with a square microfacet) of Co(0001)", "RPBE": -6.33, "r²SCAN+rVV10": -7.002}, {"member": "an A step (with a square microfacet) of fcc Co(111)", "note": "Its own record lists a doubt.", "RPBE": -6.411, "r²SCAN+rVV10": -7.006}], "agreement": {"margin": 0.02, "r²SCAN+rVV10 against RPBE": {"on_each_member's_sign": {"agree": 5, "disagree": 0}, "on_each_pair's_order": {"agree": 2, "disagree": 5, "too_close_to_tell": 3}, "mean_difference": -0.717, "mean_absolute_difference_as_percent_of_the_mean_size": 11.4, "mean_absolute_difference_in_changes_between_members_as_percent_of_their_mean_size": 176.4}}}]}